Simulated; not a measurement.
{"formula": "CuInSe2", "space_group": "I-42d", "property": "dilute substitutional solute", "of": {"solute": "Hf"}, "method": {"name": "r²SCAN supercell, relaxed in a fixed cell and corrected for its strain", "program": "dft", "known_error": "In pure non-magnetic metals, plain r²SCAN missed 22 measured heats of solution by 0.13 eV on average and up to 0.5, 32 changes of volume by 0.6 Å³ and up to 3.8, with transition metals' the worst, and 18 bindings with a vacancy by 0.07 eV and up to 0.2, and all three heats at saturation were 0.3 to 0.7 eV too high; no compound was checked."}, "notes": ["One atom of Hf took the place of one of In or Cu or Se in a supercell of 48 atoms that repeats every 10.9 Å, and the atoms were relaxed in the fixed cell. Each of three unlike sites was calculated.", "No site between the atoms was calculated. Each relaxation kept its starting symmetry, so a lower form with less would have been missed. Zero-point motion and the entropy of vibrations are left out.", "The remaining notes are on the crystal's structure and ground state.", "r²SCAN puts Cu's and Ag's filled d levels too high, so such a compound's gap is typically 0.6 to 1.1 eV too narrow, and can close."], "caution": "Some of these results are doubtful; see the notes after them.", "values": {"heat_of_solution_from_its_element_eV": null, "heat_of_solution_at_saturation_eV": null, "change_of_volume_Å3_per_solute_atom": null}, "structure": {"cell": {"a": 5.803, "c": 11.67}, "sites": [["Cu", "4a", 0, 0, 0], ["In", "4b", 0, 0, 0.5], ["Se", "8d", 0.2205, 0.25, 0.125]], "relaxed_in": "r²SCAN", "starting_structure": "a measured one from the Crystallography Open Database"}, "ground_state": {"method": "r²SCAN", "program": "dft", "energy_above_hull_meV_per_atom": 0, "magnetic_order": "none"}, "notes_on_the_results": {"notes": ["With the Hf on In, a check fails. The electrons or holes that it frees crowd the bands of so small a supercell, which can make its energy far too high. So the numbers below are only as calculated, and none counts as a value.", "Its heat of solution on In is −2.10 eV, counted from hcp Hf (space group P6_3/mmc), so dissolving it gives off heat. That is for the growth of the host that favours the solute most, with a chemical potential, counted from the element at 0 K, of −1.78 eV for In, in equilibrium with elemental Se and solid Cu₂InSe₃ from OQMD. It would be 0.83 eV on Cu and 2.49 eV on Se, in the growth that favours each. At saturation the heat on In is 2.11 eV, with chemical potentials, counted from the elements at 0 K, of −2.92 eV for Hf and −0.49 eV for In, in equilibrium with elemental Cu and solid HfSe₂ from the Materials Project. The higher that is, the less dissolves.", "Relaxing moves the nearest atoms: 4 Se by 0.07 Å inwards on average. By the cell's stress and the host's bulk modulus, each atom of Hf would swell the crystal by 3.3 Å³, or 13% of a mean atom's volume. The Hf has a moment of 0.16 μB. A real solute's may fluctuate or be screened, which this calculation can't show, and its size and heat depend on it.", "With the Hf on Cu, a check fails. The electrons or holes that it frees crowd the bands of so small a supercell, which can make its energy far too high. With the Hf on Se, a check fails. Of the 19 atoms over 5.8 Å away, it moves 2 by more than the 0.5 Å that is allowed. The largest such move is In's 0.56 Å, so the supercell may be too small for it, or the crystal unstable. That bears only on a much dearer site's figure.", "Only the neutral solute was calculated. The host's bands only touch or overlap slightly, so the real crystal may have a gap, and a charged solute may then cost less."]}, "run_times": {"this_property": ["Choice of a supercell: 2 s on 16 vCPUs (Intel Xeon).", "r²SCAN single point, 8 runs: from 33 s (8 atoms, 840 k-points) to 12 min (48 atoms, 140 k-points, spin-polarised) on 16 vCPUs (AMD EPYC), summing to 23 min.", "r²SCAN single point (48 atoms, 140 k-points, spin-polarised): 6.2 min on 32 vCPUs (AMD EPYC).", "r²SCAN relaxation in a fixed cell, 8 runs (48 atoms, 18 k-points): from 64 s (4 steps) to 3.9 min (18 steps) on 16 vCPUs (AMD EPYC), summing to 15 min.", "Together these used 14 vCPU-hours.", "Its runs, timed or not, include those on the perfect crystal, but not any shared ones behind its elements' energies and its competing phases."]}}